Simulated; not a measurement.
{"formula": "USn2S4", "space_group": "Pbam", "property": "band gap", "method": {"name": "HSE06, without phonons or spin–orbit coupling", "program": "dft", "known_error": "We have no test on such magnets, and in our tests on four magnetic dioxides of actinides HSE06 missed the measured gap by 0.3 eV on average."}, "notes": ["HSE06 with spin–orbit coupling isn't set up here for magnets.", "Spin–orbit coupling, which is left out, splits a partly filled f shell, and may change this gap markedly.", "The remaining notes are on the crystal's structure and ground state.", "A partly filled 5f shell has several states in r²SCAN, and a calculation can end in one that is up to 0.1 eV per atom above the lowest, with another gap and another ranking of the magnetic orders.", "The ground state's moments on uranium are the spins alone, without the orbital moments that spin–orbit coupling brings. The real moments on uranium, and their order, may be quite different, or they may vanish.", "r²SCAN puts the filled 5f levels of uranium too high and the empty ones too low, so the real gap may be much wider than r²SCAN's.", "r²SCAN+rVV10 can choose the wrong magnetic order, or give one to a crystal that really has none."], "caution": "The crystal's structure or ground state is in some doubt; see the notes after the results.", "values": {"band_gap_eV": 1.66, "gap_type": "direct", "valence_top_at": "Γ", "conduction_bottom_at": "Γ", "least_direct_gap_eV": 1.66, "band_gap_with_spin_orbit_eV": null}, "structure": {"cell": {"a": 8.064, "b": 12.213, "c": 4.078}, "sites": [["U", "2a", 0, 0, 0], ["Sn", "4h", 0.0669, 0.2686, 0.5], ["S", "4g", 0.1302, 0.7978, 0], ["S", "4h", 0.1958, 0.072, 0.5]], "relaxed_in": "r²SCAN+rVV10", "starting_structure": "a calculated one from the Alexandria database"}, "ground_state": {"method": "r²SCAN+rVV10", "program": "dft", "energy_above_hull_meV_per_atom": 60, "band_gap_eV": 0.67, "magnetic_order": "ferromagnetic", "kind_of_order_is_decided_in_this_method": false}, "notes_on_the_results": {"notes": ["Both edges belong to the majority spin.", "The remaining notes are on the crystal's structure and ground state.", "The crystal's relaxation moved far from the starting structure.", "The magnetic order is undecided, since the lowest states are too close to rank with confidence."]}, "run_times": {"this_property": ["HSE06 single point with band energies, 2 runs (14 atoms, 20 k-points, bands at 7 k-points, spin-polarised): 7.0 to 13 min each on 16 vCPUs.", "PBEsol+U single point, 2 runs (14 atoms, 6 k-points, spin-polarised): 13 to 56 s each on 4 vCPUs (Intel Xeon).", "PBEsol+U search for the lowest filling of the orbitals (14 atoms, 6 k-points, spin-polarised, light settings): 2.7 min on 4 vCPUs (Intel Xeon).", "Together these used 5.6 vCPU-hours."]}}